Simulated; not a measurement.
{"formula": "HgZr4S8", "space_group": "R-3m", "property": "refractive index and optical absorption", "method": {"name": "r²SCAN with spin–orbit coupling, by independent particles, with the shift that would give HSE06's gap without the coupling, and without excitons, local fields or phonons", "program": "dft"}, "notes": ["Optical spectrum by independent particles, in the DFT code with r²SCAN and spin–orbit coupling, on the structure that r²SCAN+rVV10 relaxed, without excitons, local fields or phonons. Each transition is smeared by 0.1 eV, which limits how well an onset is placed."], "caution": "Some of these results are doubtful; see the notes after them.", "structure": {"cell": {"a": 7.339, "c": 23.946}, "sites": [["Hg", "3a", 0, 0, 0], ["Zr", "3b", 0, 0, 0.5], ["Zr", "9d", 0.5, 0, 0.5], ["S", "6c", 0, 0, 0.2272], ["S", "18h", 0.1664, 0.8336, 0.1061]], "relaxed_in": "r²SCAN+rVV10", "starting_structure": "a calculated one from the Alexandria database"}, "values": {"refractive_index_at_589_nm": null, "onset_of_direct_absorption_at_1_per_μm_eV": null}, "ground_state": {"method": "r²SCAN+rVV10", "program": "dft", "energy_above_hull_meV_per_atom": 71, "magnetic_order": "none"}, "notes_on_the_results": {"notes": ["Since the unshifted direct gap with the coupling is so narrow, none of the figures in these notes is given as a value.", "Every transition is moved up by 0.22 eV, which without the coupling would make the least direct gap 0.37 eV, as in HSE06. The coupling leaves r²SCAN's least direct gap as it is. It leaves r²SCAN's band gap as it is, so the band gap is taken as the 0.37 eV in HSE06.", "Averaged over polarisations, absorption reaches 1 per μm (10⁴ cm⁻¹) at 0.41 eV, which is 0.04 eV above the band gap of 0.37 eV, and 10 per μm at 2.28 eV. At 589 nm (2.10 eV) it is 5.8 per μm. The value at 589 nm is rough: near that height above the edge, a sum on this k-mesh without the coupling is up to 20% off the converged absorption. The absorption that is given below without the coupling is the converged one.", "Some polarisation reaches 1 per μm at 0.37 eV, and at 0.52 eV all of them do, a spread of 0.15 eV. By axis, it is first reached at 0.52 eV across c and 0.37 eV along c.", "Up to 7 eV, the mean ε₂, smoothed by 0.1 eV, has peaks of 2.1 at 0.6 eV, 13 at 3.0 eV and 8.3 at 6.1 eV.", "With the ions held, the mean permittivity is 8.98 in the static limit, for a long-wave index of 3.00 and a birefringence of 0.187. At 589 nm the mean refractive index is 3.07 (3.37 across c and 2.39 along c), with a birefringence of 0.982. That photon's energy lies above the direct gap, so the index there is the real part of a complex one, and can change fast with the wavelength. The mean index rises by 0.5462 from 656 to 486 nm, for an Abbe number of 3.8, which doesn't count, since the crystal absorbs at or near those wavelengths.", "Sunlight (AM1.5G) offers 67.4 mA/cm² above the band gap of 0.37 eV, of which a film 500 nm thick on a mirror, with no reflection at its front, absorbs 64.8. With only the radiative loss of a perfect absorber with that gap, the film's efficiency would be 7.7%.", "Without the coupling, by the same functional and shift, absorption would reach 1 per μm at 0.40 eV, which is 0.03 eV above its band gap of 0.37 eV; the spread between polarisations would be 0.15 eV; at 589 nm the absorption would be 5.6 per μm and the index 3.06; the film's efficiency would be 7.7%.", "The shift exceeds the unshifted direct gap with the coupling, so the strength of the absorption near the edge is uncertain. With the coupling the unshifted direct gap is under 0.15 eV. In this sum one k-point at so narrow a gap stands for its whole cell of the mesh, or is missed, so the absorption near the edge and the permittivity can be out several times over.", "The remaining notes are on the crystal's structure and ground state.", "The crystal's strongest bonds, judged by their lengths, formed layers before its relaxation, and now form a three-dimensional network.", "In r²SCAN+rVV10, a gap as narrow as this crystal's is often half the real one, or less."], "on_the_method": {"known_error": "Our tests don't cover a spectrum that fails its checks."}}, "run_times": {"this_property": ["r²SCAN single point, 2 runs (13 atoms): 9 s (25 k-points) and 17 s (100 k-points) on 4 vCPUs (Intel Xeon).", "r²SCAN single point with band energies (13 atoms, 100 k-points, bands at 50 k-points): 7 s on 16 vCPUs (Intel Xeon).", "r²SCAN single point with band energies, 2 runs (13 atoms, 100 k-points): 16 s (bands at 10 k-points) and 22 s (bands at 22 k-points) on 4 vCPUs (Intel Xeon).", "HSE06 single point with band energies, 3 runs (13 atoms, 50 k-points): from 28 s (bands at 3 k-points) to 49 s (bands at 2 k-points) on 16 vCPUs (Intel Xeon), summing to 1.9 min.", "r²SCAN+SOC single point with band energies (13 atoms, 50 k-points, with a search for the band edges over many further k-points): 21 s on 16 vCPUs (Intel Xeon).", "r²SCAN+SOC ground state and band symmetries (13 atoms, 4×4×4 k-mesh): 57 s on 16 vCPUs (Intel Xeon).", "r²SCAN+SOC single point with independent-particle optics (13 atoms, 108 k-points, 2,916-point k-mesh for the optics, 288 bands): 14 min on 16 vCPUs (Intel Xeon).", "r²SCAN single point with independent-particle optics (13 atoms, 108 k-points, 2,916-point k-mesh for the optics, 144 bands): 60 s on 16 vCPUs (Intel Xeon).", "r²SCAN single point with independent-particle optics (13 atoms, 108 k-points, 144 bands, k·p interpolation between the k-points): 1.7 min on 4 vCPUs (Intel Xeon).", "Together these used 5.1 vCPU-hours."]}}